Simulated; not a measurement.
{"formula": "Sr2TlSi2", "space_group": "Cmmm", "property": "optical response and colour of a metal", "method": {"name": "r²SCAN", "program": "dft", "known_error": "In our tests on 21 metals, its reflectance near 633 nm missed the measured one by 4 percentage points in the median, but by 19 to 28 in copper, TiN and AuAl₂, and in an earlier test by 38 in VN."}, "notes": ["The spectrum is that of independent particles, without local fields or spin–orbit coupling. The free electrons' damping isn't calculated, but taken as 0.1 eV. The transitions between bands are smeared by 0.1 eV, and their lifetimes, which would smooth peaks and dips, are left out.", "A reflectance is a flat surface's at normal incidence, and the colour is that of its mirror reflection in daylight. They and ε are means over polarisations. The film is free-standing and has that mean ε, and the sunlight is AM1.5G. The sphere is far smaller than the wavelength, and a value for a range is a mean over photon energy. The dip is the lowest clear local minimum from 390 to 750 nm, and its place is only rough.", "The lowest plasmon is taken as the first energy at which ε₁ rises through zero with an ε₂ under 2, or under 5 if that zero is sharp. The strongest peak of energy loss can lie far higher. Over 8 eV ε₁ often grazes zero, so the plasmon can be many eV wide, and another zero could have counted. Its energy hasn't been tested against measurement."], "structure": {"cell": {"a": 3.919, "b": 15.794, "c": 4.529}, "sites": [["Sr", "4i", 0, 0.1314, 0], ["Tl", "2c", 0.5, 0, 0.5], ["Si", "4j", 0, 0.2927, 0.5]], "relaxed_in": "r²SCAN", "starting_structure": "a calculated one, made by putting other elements into a structure from the Materials Project or the Crystallography Open Database and relaxing it with the learned potential PET-OMat"}, "values": {"unscreened_plasma_energy_of_free_electrons_eV": 4.4, "least_unscreened_plasma_energy_over_polarisations_eV": 3.63, "polarisation_of_plasmon_and_onset": "along a", "lowest_plasmon_eV": 11.43, "interband_onset_eV": null, "reflectance_percent": {"450 nm": 42, "550 nm": 34, "633 nm": 38, "650 nm": 41}, "permittivity_at_633_nm": {"ε1": -0.32, "ε2": 11}, "dip_in_reflectance": {"wavelength_nm": 570, "reflectance_percent": 33}, "interband_ε2": {"0.5 eV": 11, "0.75 eV": 13, "1 eV": 15, "1.25 eV": 9.0, "1.5 eV": 12, "2 eV": 10, "3 eV": 9.4, "5 eV": 5.0}, "plasmonic_quality_−ε1/ε2_at_633_nm": 0.03, "colour_CIELAB": {"L*": 66, "a*": 3, "b*": -8, "C*": 8}, "sunlight_absorbed_by_an_opaque_piece_percent": 50, "daylight_through_a_10_nm_film_percent": 41, "width_of_hyperbolic_range_eV": 0.17, "absorption_of_a_small_sphere_in_water_um2_per_um3": {"400 to 700 nm": 19, "700 to 1350 nm": 12}, "mean_interband_ε2_from_800_to_2500_nm": 12}, "ground_state": {"method": "r²SCAN", "program": "dft", "energy_above_hull_meV_per_atom": 15, "magnetic_order": "none"}, "notes_on_the_results": {"notes": ["The free electrons' plasma energy is 4.40 eV (4.9 along a, 3.6 along b and 4.6 along c). The plasmon is given for light polarised along a, where the crystal conducts best. That polarisation's ε₁ first rises through zero at 1.89 eV, but with an ε₂ of 6.6 that is too damped to count as a plasmon. The lowest zero that is sharp, or has little loss, is the plasmon at 11.43 eV.", "Up to 8 eV, the mean ε₂ of the transitions between bands has local peaks of 15 at 0.9 eV, 14 at 1.7 eV, 11 at 2.6 eV and 12 at 3.5 eV. For light polarised along a, the ε₂ of the transitions between bands is already over 1 at 0.3 eV, the lowest energy that is looked at, so no onset is given. A clear window, in which it stays under 1 just above the plasmon, is looked for only where the plasmon lies under 5 eV.", "At 633 nm, by axis, ε is 1.4 + 6.2i along a, −2.1 + 24i along b and −0.23 + 3.3i along c. Depending on the polarisation, it reflects 30% along a, 58% along b and 27% along c, a contrast of 31 points.", "Between 0.5 and 5 eV, a small sphere of it in water absorbs with its most prominent peak at 1.82 eV, where its cross-section for each volume is 24 μm² per μm³ and ε is −1.6 + 3.8i for the polarisation that absorbs most. By 5 eV that cross-section has risen further, to 105. The sphere's plasmon needs ε₁ near −3.5 and a small ε₂.", "From 1.26 eV to 1.43 eV the crystal is hyperbolic: ε₁ is negative for one polarisation and positive for another, and in both larger in size than ε₂. The loss matters least at 1.35 eV, where ε is −6.9 + 11i along a, 17 + 13i along b and −7.0 + 5.3i along c. Its lower end is set by the positive ε₁, and just beyond it ε is 11 + 11i along b. Its upper end is set by the negative ε₁, and just beyond it ε is −5.1 + 5.2i along c."]}, "run_times": {"this_property": ["r²SCAN single point with independent-particle optics (5 atoms, 450 k-points, 225-point k-mesh for the optics, 71 bands, k·p interpolation between the k-points): 61 s on 4 vCPUs (Intel Xeon)."]}}